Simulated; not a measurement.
{"formula": "La3Ag4Zn4", "space_group": "Immm", "property": "plasma frequency and Fermi velocity", "method": {"name": "r²SCAN", "program": "The DFT code and BoltzTraP2 26.3.1", "known_error": "In our tests on 28 metals, its plasma frequencies missed the measured ones by 13% in the median and were mostly too high, most of all in the magnets Fe and FeSn, at 1.7 and 2.6 times the measured."}, "notes": ["BoltzTraP2 interpolated the bands from 965 irreducible k-points. The sums over the Fermi surface are at 300 K, without spin–orbit coupling. The plasma frequency is Drude's, unscreened. All electrons are taken to have one mean free path λ, which isn't calculated. Correlations that make electrons heavier are left out.", "These are the figures of the magnetic order that is given, and can change much with that order."], "caution": "The crystal's structure or ground state is in some doubt; see the notes after the results.", "values": {"plasma_frequency_eV": 3.17, "rms_fermi_velocity_1e5_m_per_s": 3.27, "resistivity_times_mean_free_path_1e-16_ohm_m2": 17.2, "lowest_plasma_frequency_eV": 2.72, "highest_plasma_frequency_eV": 3.73, "resistivity_times_mean_free_path_along_best_axis_1e-16_ohm_m2": 12.6, "resistivity_times_mean_free_path_along_worst_axis_1e-16_ohm_m2": 22.9, "spin_polarisation_of_current_percent": -4}, "structure": {"cell": {"a": 4.431, "b": 7.544, "c": 14.57}, "sites": [["La", "2a", 0, 0, 0], ["La", "4j", 0.5, 0, 0.3738], ["Ag", "8l", 0, 0.3099, 0.3288], ["Zn", "4h", 0, 0.1772, 0.5], ["Zn", "4i", 0, 0, 0.2205]], "relaxed_in": "r²SCAN", "starting_structure": "a calculated one from the Alexandria database"}, "ground_state": {"method": "r²SCAN", "program": "dft", "energy_above_hull_meV_per_atom": 52, "magnetic_order": "ferromagnetic", "kind_of_order_is_decided_in_this_method": false}, "notes_on_the_results": {"notes": ["The plasma frequency is 3.73 eV along a, 2.97 along b and 2.72 along c, with a root mean square of 3.17.", "The resistivity times λ is 12.6 × 10⁻¹⁶ Ω m² along a, 19.3 along b and 22.9 along c, with a harmonic mean of 17.2.", "The mean plasma frequency is 2.19 eV for the majority spin and 2.29 eV for the minority spin, which add in squares. In these sums the two spins have 0.38 and 0.42 states per eV and atom, with root-mean-square velocities of 3.29 and 3.25 × 10⁵ m/s. With one relaxation time, the current's spin polarisation is 4%, in favour of the minority spin.", "The remaining notes are on the crystal's structure and ground state.", "The magnetic order is undecided, since the lowest states are too close to rank with confidence. DFT often gives a metal weak moments that the real one lacks, so this one's may not be real."]}, "run_times": {"this_property": ["r²SCAN single point with band energies, 8 runs (11 atoms, 432 k-points, spin-polarised): from 33 s (bands at 60 k-points) to 2.5 min (bands at 320 k-points) on 16 vCPUs, summing to 9.3 min.", "BoltzTraP2, band interpolation and Boltzmann transport, 4 runs (11 atoms): from 4 s (16 bands, 60 irreducible k-points) to 9 s (16 bands, 965 irreducible k-points) on 4 vCPUs (Intel Xeon), summing to 23 s.", "Together these used 2.5 vCPU-hours."]}}